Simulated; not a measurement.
{"formula": "ThHSI", "space_group": "R3m", "property": "effective masses", "method": {"name": "r²SCAN+rVV10 without spin–orbit coupling or phonons, as the bare bands' conductivity masses, averaged over each edge's carriers at 300 K", "program": "The DFT code and BoltzTraP2 26.3.1", "known_error": "We have no test on the bands of thorium, whose masses depend strongly on the functional."}, "notes": ["A carrier's mass is the harmonic mean over directions.", "The distance to the next band is the least at one k-point, among the states within 0.1 eV of the edge.", "In reality an actinide's 5f bands are much changed by spin–orbit coupling and by correlation, which are left out, so the figures for any edge that is made of them are only a rough guide.", "Coordinates of k are in the reciprocal axes of the conventional cell.", "The remaining notes are on the crystal's structure and ground state.", "The gap in r²SCAN+rVV10 is typically 20 to 30% too narrow, by our tests."], "values": {"electron_mass_mₑ": 1.8, "electron_masses_by_direction_mₑ": {"in the ab plane": 1.2, "along c": 29}, "electron_density_of_states_mass_mₑ": 5.7, "effective_density_of_conduction_states_at_300_K_per_cm3": 3.4e+20, "conduction_bottom_at": "near k = (0.33, 0.34, 0.09)", "distance_to_the_next_conduction_band_eV": 0.35, "hole_mass_mₑ": 1.1, "hole_masses_by_direction_mₑ": {"in the ab plane": 1.2, "along c": 0.99}, "hole_density_of_states_mass_mₑ": 3.4, "effective_density_of_valence_states_at_300_K_per_cm3": 1.6e+20, "valence_top_at": "near k = (0.12, 0.12, 0)", "distance_to_the_next_valence_band_eV": 0.45}, "structure": {"cell": {"a": 4.061, "c": 21.045}, "sites": [["Th", "3a", 0, 0, 0], ["H", "3a", 0, 0, 0.343], ["S", "3a", 0, 0, 0.5949], ["I", "3a", 0, 0, 0.7756]], "relaxed_in": "r²SCAN+rVV10", "starting_structure": "a calculated one from the Alexandria database"}, "ground_state": {"method": "r²SCAN+rVV10", "program": "dft", "energy_above_hull_meV_per_atom": 10, "magnetic_order": "none"}, "run_times": {"this_property": ["r²SCAN+rVV10 single point with band energies, 6 runs (4 atoms, 108 k-points): from 4 s (bands at 1 k-point) to 14 s (bands at 276 k-points) on 4 vCPUs (AMD EPYC), summing to 55 s.", "BoltzTraP2, band interpolation and Boltzmann transport (4 atoms, 6 bands, 548 irreducible k-points): 12 s on 4 vCPUs (Intel Xeon).", "Together these used 4.5 vCPU-minutes."]}}